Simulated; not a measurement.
{"material": "amorphous SiO₂/largely crystalline HfO₂ with an oxide layer of 75% Lu and 25% Sc", "family": "dipole layers between amorphous silica and largely crystalline hafnia", "design": {"dopant": "Sc", "codopant": "Lu", "share": 75}, "added_cations_1e14_per_cm2": {"Lu": 5.44, "Sc": 1.81}, "method": "Learned potentials made this structure. NEP89 quenched the two films, and PET-MAD relaxed them, and then, with every mass set to 25 u, melted the middle of the stack at 5000 K, held it at 3200 K for 4.5 ps, cooled it to 1400 K in 9 ps and then to 100 K, and relaxed it. r²SCAN at 500 eV (PAW, Γ point, dipole correction) then relaxed it for up to 12 steps, towards 0.12 eV/Å. Atoms tagged 0 stayed where the potentials put them, and those tagged 2 moved as one body. The undoped stacks' and crystalline oxides' values were calculated beforehand in the DFT code, with the same PAW files. A threshold shift is the vacuum step of a blank, which is the same stack with a layer of HfO₂, less this stack's.", "check_against_measurements": "This method missed its check: for six elements, differences between mean shifts were 0.32 V off, where 0.25 was allowed and predicting no change gives 0.44. That supports a large change's direction, and not its size. The other quantities are unchecked. No measured shift was compared for Lu. Measured with Sc alone, in other stacks: −0.05 V for a whole film of its oxide, with fixed charge taken out (Adachi et al., ECS Transactions 11(4), 157, 2007).", "limits": "There is no silicon channel, gate metal or fixed charge, and the layer was put at the interface by hand. The potentials have no explicit long-range electrostatics. PET-MAD's energies favour large dipoles more than r²SCAN's do, so it probably exaggerates differences between layers. The slab's free faces can set its gap. The melt's height is fixed by an assumed volume for each oxide, which the added thickness mostly repeats.", "note": "This is one small glass. Its step scatters from glass to glass by 0.6 to 1.2 V, depending on the layer, so only the mean of many is a prediction. A state's shares are as the DFT code divides it among the atoms, and another division would give other shares.", "zero_of_the_shifts": "The blank only adds HfO₂ to HfO₂, which should shift nothing, yet its vacuum step lies 0.26 ± 0.05 V from that of the stack with no layer, for an unknown cause. So the zero of these shifts is unsure by about that much, and those from the blank were mostly more negative than the measured ones. This layer's mean shift is negative from the blank and positive from the stack with no layer, so the calculation doesn't show which way it moves a threshold.", "threshold_shift_of_all_cells_V": {"mean": -0.256, "standard_error": 0.078, "cells": 124, "mean_from_the_stack_with_no_layer": 0.012}, "r2SCAN": {"vacuum_step_hafnia_less_silica_eV": -2.45, "slab_gap_eV": 3.634, "highest_filled_state_shares": {"O": 0.95, "Si": 0.03, "Hf": 0.0, "Sc": 0.01, "Lu": 0.01}, "lowest_empty_state_shares": {"O": 0.4, "Si": 0.0, "Hf": 0.6, "Sc": 0.0, "Lu": 0.0}, "threshold_shift_V": 0.831, "largest_force_left_eV_per_angstrom": 0.089, "dopants": {"Lu": {"effective_coordination_number": 5.22, "oxygen_bond_angstrom": 2.2, "share_of_its_oxygens_on_Si": 0.54, "share_of_its_oxygens_on_Hf": 0.54}, "Sc": {"effective_coordination_number": 4.9, "oxygen_bond_angstrom": 2.084, "share_of_its_oxygens_on_Si": 0.78, "share_of_its_oxygens_on_Hf": 0.22}}, "Si_O_Si_bridges": 36, "oxygens_on_one_Si": 24, "O_O_bonds": 0}, "structure_from_the_learned_potentials": {"cell_angstrom": [10.5, 10.5, 29.0], "elements": "O O O O O O Si Si O Si Si O Si Si O O O Si O O O O O Si O Si O O O O O O Si O O Si Si Si O Si O O O O Si O O O Si O O Si Si Si O Si O O O Si O Si O O O Si O O O Si O O O Hf O Hf O O Hf O O O O O Hf Hf O O O O O O Hf O Hf O O O O Hf O O O O O O Hf Hf Hf Hf O O Hf O O O Hf Hf O O O Hf O O O Hf Hf Hf O Hf O O O Hf Hf O O Hf O O O O O Hf O O O Sc Lu Lu Lu O O O O O Lu Lu O Sc O O Lu O", "tags": "01001011010111000000111110000110010111011001010100001110001000111111111121122112221212221211211211112221111212112222212221212222212112111211211111111111111111111111", "positions_angstrom": [[6.141, 8.973, 7.395], [1.135, 5.568, 11.694], [9.391, 1.949, 9.155], [10.166, 5.298, 6.349], [0.948, 7.86, 9.986], [6.963, 2.756, 8.507], [8.333, 3.234, 9.337], [2.988, 0.395, 11.583], [1.742, 6.793, 5.577], [4.694, 8.735, 10.476], [8.683, 5.002, 6.955], [8.809, 0.117, 11.253], [5.159, 2.064, 12.196], [0.227, 7.32, 14.609], [5.403, 3.307, 6.55], [3.148, 7.397, 7.754], [1.824, 9.548, 8.078], [3.17, 6.574, 6.349], [3.683, 3.306, 8.527], [4.172, 9.455, 9.144], [6.289, 8.472, 10.842], [6.249, 0.933, 11.726], [3.609, 4.97, 12.879], [3.423, 2.803, 10.072], [4.182, 7.25, 10.235], [0.199, 6.823, 6.099], [8.494, 9.266, 6.671], [4.538, 7.1, 5.621], [6.724, 8.22, 5.1], [3.112, 1.175, 10.148], [0.261, 1.196, 15.088], [7.877, 6.436, 6.734], [0.592, 8.653, 8.665], [2.214, 3.26, 11.13], [10.077, 9.801, 9.148], [9.038, 0.41, 9.597], [8.724, 6.819, 16.746], [7.551, 0.28, 12.356], [7.638, 0.006, 8.909], [6.877, 7.094, 11.576], [7.267, 9.458, 13.224], [3.407, 5.007, 6.601], [8.854, 4.558, 8.528], [1.828, 7.367, 14.806], [5.357, 8.448, 6.038], [5.733, 2.939, 13.405], [4.016, 9.436, 6.38], [4.868, 2.922, 10.867], [8.147, 7.855, 5.889], [7.968, 3.675, 6.27], [6.979, 1.038, 6.562], [7.304, 10.127, 7.383], [10.332, 2.814, 15.348], [4.836, 5.824, 9.922], [8.33, 1.227, 13.42], [4.506, 4.257, 7.516], [0.11, 7.644, 7.501], [5.345, 5.358, 8.43], [8.484, 6.9, 11.494], [3.329, 9.028, 7.828], [9.567, 7.525, 5.121], [6.842, 2.643, 6.898], [8.326, 3.549, 10.891], [1.489, 0.139, 12.07], [3.875, 9.505, 11.632], [4.978, 6.396, 16.54], [3.508, 5.001, 10.295], [10.2, 6.86, 16.122], [6.147, 5.762, 10.902], [2.552, 4.797, 11.65], [7.694, 7.098, 15.573], [3.81, 1.301, 12.698], [10.366, 3.643, 23.898], [6.504, 8.359, 14.693], [6.468, 2.412, 15.897], [10.364, 10.333, 22.373], [5.115, 9.215, 22.086], [6.991, 5.305, 20.258], [1.5, 6.43, 19.689], [5.114, 6.493, 21.887], [5.115, 3.963, 22.077], [6.862, 3.644, 23.896], [3.278, 2.594, 19.5], [8.614, 9.218, 22.08], [4.917, 1.119, 19.752], [6.864, 5.082, 22.367], [10.367, 6.449, 23.838], [10.362, 1.2, 23.85], [6.88, 0.291, 20.142], [1.613, 9.213, 22.081], [10.489, 2.514, 19.643], [3.425, 5.766, 20.147], [1.614, 7.741, 23.47], [3.265, 0.095, 20.31], [1.844, 0.796, 16.33], [8.615, 3.968, 22.084], [5.693, 5.145, 15.775], [4.728, 7.635, 15.444], [1.32, 0.515, 18.199], [5.372, 6.291, 19.651], [5.122, 1.242, 21.889], [8.614, 6.496, 21.884], [3.361, 8.889, 23.9], [5.101, 10.169, 18.348], [3.354, 2.096, 16.582], [10.071, 3.272, 13.833], [6.766, 3.625, 17.43], [1.614, 2.494, 23.475], [8.604, 6.656, 19.8], [5.114, 7.742, 23.473], [1.458, 4.955, 18.388], [5.702, 7.242, 17.788], [10.366, 5.08, 22.367], [3.365, 6.446, 23.842], [1.619, 6.49, 21.884], [10.363, 8.89, 23.897], [3.364, 10.327, 22.372], [2.616, 8.122, 16.405], [6.864, 6.45, 23.841], [6.865, 8.891, 23.899], [8.615, 1.248, 21.889], [0.075, 9.27, 18.428], [1.616, 3.961, 22.08], [8.704, 7.99, 17.897], [3.366, 3.641, 23.897], [3.365, 5.079, 22.367], [8.614, 7.746, 23.469], [5.116, 2.496, 23.471], [3.367, 1.199, 23.842], [6.907, 9.279, 18.336], [1.61, 1.241, 21.892], [1.877, 7.96, 18.389], [3.422, 6.143, 16.947], [6.865, 10.333, 22.374], [8.77, 1.303, 19.761], [10.318, 7.792, 19.84], [0.946, 3.111, 16.5], [8.615, 2.495, 23.476], [6.897, 7.878, 19.858], [10.433, 10.499, 20.242], [6.869, 1.201, 23.849], [6.621, 9.662, 16.26], [8.716, 10.414, 18.299], [1.694, 1.47, 19.902], [8.938, 3.215, 16.128], [3.35, 9.993, 15.957], [6.204, 7.014, 13.091], [7.65, 2.891, 14.348], [0.066, 7.425, 11.747], [3.244, 3.964, 17.766], [5.117, 0.852, 16.478], [5.591, 2.2, 18.217], [10.352, 8.69, 13.72], [8.456, 5.532, 17.76], [10.172, 5.298, 20.174], [10.151, 6.224, 13.624], [9.315, 4.671, 12.39], [10.337, 0.245, 13.228], [8.121, 2.913, 18.74], [5.52, 5.026, 13.57], [5.261, 4.751, 18.299], [0.87, 9.321, 16.499], [10.085, 3.95, 18.144], [7.571, 4.661, 13.563]]}, "structure_after_r2SCAN": {"cell_angstrom": [10.5, 10.5, 29.0], "elements": "O O O O O O Si Si O Si Si O Si Si O O O Si O O O O O Si O Si O O O O O O Si O O Si Si Si O Si O O O O Si O O O Si O O Si Si Si O Si O O O Si O Si O O O Si O O O Si O O O Hf O Hf O O Hf O O O O O Hf Hf O O O O O O Hf O Hf O O O O Hf O O O O O O Hf Hf Hf Hf O O Hf O O O Hf Hf O O O Hf O O O Hf Hf Hf O Hf O O O Hf Hf O O Hf O O O O O Hf O O O Sc Lu Lu Lu O O O O O Lu Lu O Sc O O Lu O", "tags": "01001011010111000000111110000110010111011001010100001110001000111111111121122112221212221211211211112221111212112222212221212222212112111211211111111111111111111111", "positions_angstrom": [[6.141, 8.973, 7.395], [1.073, 5.61, 11.619], [9.391, 1.949, 9.155], [10.166, 5.298, 6.349], [0.997, 7.869, 9.974], [6.963, 2.756, 8.507], [8.333, 3.234, 9.332], [3.056, 0.425, 11.622], [1.742, 6.793, 5.577], [4.727, 8.764, 10.468], [8.683, 5.002, 6.955], [8.85, 0.188, 11.24], [5.193, 2.168, 12.163], [0.261, 7.472, 14.585], [5.403, 3.307, 6.55], [3.148, 7.397, 7.754], [1.824, 9.548, 8.078], [3.17, 6.574, 6.349], [3.683, 3.306, 8.527], [4.172, 9.455, 9.144], [6.333, 8.506, 10.778], [6.295, 1.067, 11.656], [3.57, 5.066, 12.812], [3.408, 2.826, 10.064], [4.2, 7.28, 10.275], [0.199, 6.823, 6.099], [8.494, 9.266, 6.671], [4.538, 7.1, 5.621], [6.724, 8.22, 5.1], [3.14, 1.196, 10.183], [0.282, 1.411, 15.051], [7.877, 6.436, 6.734], [0.592, 8.653, 8.665], [2.197, 3.306, 11.104], [10.077, 9.801, 9.148], [9.043, 0.419, 9.577], [8.773, 7.043, 16.699], [7.587, 0.424, 12.309], [7.638, 0.006, 8.909], [6.89, 7.149, 11.546], [7.284, 9.602, 13.16], [3.407, 5.007, 6.601], [8.854, 4.558, 8.528], [1.864, 7.579, 14.757], [5.357, 8.448, 6.038], [5.76, 3.064, 13.358], [4.016, 9.436, 6.38], [4.848, 3.02, 10.85], [8.147, 7.855, 5.889], [7.968, 3.675, 6.27], [6.979, 1.038, 6.562], [7.304, 10.127, 7.383], [10.35, 3.025, 15.302], [4.826, 5.848, 9.916], [8.345, 1.368, 13.385], [4.506, 4.257, 7.516], [0.11, 7.644, 7.501], [5.345, 5.358, 8.43], [8.5, 6.948, 11.47], [3.329, 9.028, 7.828], [9.567, 7.525, 5.121], [6.842, 2.643, 6.898], [8.324, 3.561, 10.887], [1.569, 0.144, 12.144], [3.96, 9.549, 11.653], [5.016, 6.647, 16.465], [3.458, 5.071, 10.238], [10.269, 7.034, 16.114], [6.129, 5.795, 10.933], [2.511, 4.862, 11.588], [7.756, 7.298, 15.513], [3.882, 1.363, 12.708], [10.437, 3.95, 23.845], [6.543, 8.53, 14.627], [6.514, 2.651, 15.842], [10.435, 10.641, 22.32], [5.186, 9.522, 22.032], [7.058, 5.59, 20.217], [1.571, 6.694, 19.62], [5.185, 6.8, 21.833], [5.186, 4.271, 22.023], [6.933, 3.951, 23.843], [3.345, 2.855, 19.424], [8.685, 9.526, 22.027], [4.995, 1.37, 19.69], [6.935, 5.389, 22.313], [10.438, 6.757, 23.785], [10.433, 1.507, 23.797], [6.952, 0.575, 20.107], [1.684, 9.521, 22.028], [10.565, 2.764, 19.557], [3.49, 6.066, 20.106], [1.684, 8.048, 23.417], [3.337, 0.364, 20.26], [1.903, 1.05, 16.263], [8.686, 4.276, 22.031], [5.679, 5.368, 15.705], [4.748, 7.886, 15.382], [1.412, 0.758, 18.14], [5.438, 6.545, 19.571], [5.193, 1.55, 21.836], [8.685, 6.803, 21.83], [3.432, 9.197, 23.847], [5.173, 10.408, 18.304], [3.413, 2.336, 16.518], [10.051, 3.448, 13.786], [6.833, 3.854, 17.368], [1.685, 2.802, 23.422], [8.67, 6.93, 19.741], [5.185, 8.05, 23.42], [1.53, 5.204, 18.338], [5.78, 7.472, 17.707], [10.438, 5.387, 22.314], [3.436, 6.754, 23.789], [1.69, 6.798, 21.831], [10.434, 9.198, 23.844], [3.435, 10.635, 22.319], [2.662, 8.371, 16.334], [6.935, 6.757, 23.788], [6.936, 9.199, 23.846], [8.686, 1.555, 21.836], [0.156, 9.531, 18.363], [1.687, 4.268, 22.027], [8.763, 8.237, 17.82], [3.437, 3.948, 23.844], [3.436, 5.387, 22.314], [8.684, 8.053, 23.415], [5.187, 2.803, 23.418], [3.438, 1.506, 23.788], [6.983, 9.525, 18.242], [1.681, 1.548, 21.839], [1.947, 8.23, 18.335], [3.474, 6.415, 16.923], [6.936, 10.641, 22.321], [8.839, 1.56, 19.7], [10.379, 8.063, 19.772], [0.98, 3.344, 16.436], [8.686, 2.803, 23.422], [6.965, 8.149, 19.779], [10.508, 10.771, 20.192], [6.94, 1.508, 23.796], [6.67, 9.866, 16.186], [8.785, 10.67, 18.244], [1.772, 1.732, 19.834], [8.973, 3.445, 16.099], [3.398, 10.241, 15.904], [6.228, 7.145, 13.066], [7.691, 3.071, 14.275], [0.093, 7.558, 11.743], [3.309, 4.215, 17.671], [5.174, 1.082, 16.416], [5.664, 2.438, 18.158], [10.31, 8.838, 13.745], [8.49, 5.774, 17.723], [10.241, 5.576, 20.125], [10.22, 6.352, 13.612], [9.336, 4.817, 12.284], [10.352, 0.378, 13.216], [8.182, 3.168, 18.705], [5.508, 5.153, 13.468], [5.328, 4.987, 18.266], [0.914, 9.568, 16.438], [10.144, 4.212, 18.083], [7.574, 4.822, 13.477]]}, "run_times": ["melt and quench of 2 cells with the learned potential PET-MAD, 64 runs (164 atoms): 2,024 to 5,140 s each on 4 vCPUs (AMD EPYC, Intel Xeon).", "r²SCAN relaxation, 128 runs (164 atoms): 130 to 1,020 s each on 16 vCPUs (AMD EPYC, Intel Xeon).", "HSE06 single point, 4 runs (164 atoms): 425 to 596 s each on 16 vCPUs (AMD EPYC)."]}